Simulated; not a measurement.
{"material": "Cmc2₁ WP₂(010) on Fm-3m YSb(100)", "family": "joints between two conductors", "design": {"substrate": "YSb", "film": "WP2", "fit": 1}, "method": "One abrupt interface between two stoichiometric slabs in vacuum, at 0 K, with the film strained to the substrate. Indices are on the axes of each space group's standard setting. Each crystal was relaxed beforehand in r²SCAN+rVV10 in VASP. The learned potential PET-MAD ranked its faces and endings, and with D3 chose the arrangement, and but for magnetic metals and some other magnets set the film's thinning and inner displacements and each slab's far face, which DFT holds as they are. r²SCAN+rVV10 in our DFT code (PAW, 480 eV, dipole correction) relaxed up to 6 Å on each side of the interface, and the same atoms of each slab alone, for up to three pairs of endings. The values are those of the pair with the highest work of separation less the cost of its two cuts, which is the potential's less what the bare slabs gain in DFT.", "check_against_measurements": {"summary": "The works were compared with published values for 30 pairs. The 6 pairs of solid elements, whose values rest on estimated surface energies, were 0.27 J/m² off (root mean square), but the 24 of a metal on a carbide, nitride or boride, mostly measured as liquid drops and then raised by 28% (the median by which the solid metals' calculated surface energies exceed their liquids' measured surface tensions), were 1.3 J/m² too high on average, and their differences hardly beat predicting none (1.15 against 1.26 J/m²). The work functions of 41 faces, nearly all of elements, were 0.31 eV off, and 0.11 eV too low on average. Works between other compounds, and the distance, are unchecked. About a fifth of the library was added after this comparison: most of its magnets, ordered alloys and semimetals, every crystal of over 24 atoms, and those with Pr, Nd or a noble gas.", "properties": {"work of separation": {"bar": "missed, with an error in a change of 1.18 J/m², against a bar of 0.45 and 1.44 for predicting no change", "least_change_taken_as_resolved": "1.45 J/m²"}, "contact potential": {"bar": "missed, with an error in a change of 0.41 eV, against a bar of 0.30 and 0.82 for predicting no change", "least_change_taken_as_resolved": "0.45 eV"}}}, "warnings": ["Nothing tests how far the two crystals would react in time, or whether this interface could be grown. Other faces, endings or oxygen contents can give very different values."], "caution": "Some of these results are doubtful; see the notes after them.", "substrate": {"formula": "YSb", "space_group": "Fm-3m", "lattice_lengths_A": [6.192, 6.192, 6.192], "face": "(100)", "cells_in_the_ending": 1, "outer_planes_before_relaxing": "YSb, YSb at 3.1 Å", "on_the_relaxed_bare_face": "each element's outermost atom lies at a depth of 0.0 Å for Sb and 0.2 Å for Y", "bare_work_function_eV": 4.08}, "film": {"formula": "WP2", "space_group": "Cmc2_1", "lattice_lengths_A": [3.172, 11.144, 4.972], "face": "(010)", "cells_in_the_ending": 1, "outer_planes_before_relaxing": "P, WP at 1.3 Å", "on_the_relaxed_bare_face": "each element's outermost atom lies at a depth of 0.0 Å for P and 1.4 Å for W", "note": "The lattice lengths are the unstrained crystal's, and the bare levels the strained film's.", "bare_work_function_eV": 5.05}, "fit": "6 cells of WP₂(010) on 5 of YSb(100), with [001] along [01-3], in 95.9 Å² and 148 atoms; the film is strained by +2.9% and −1.5% in the plane and −0.3% along its normal", "values": {"work_of_separation_J_per_m2": 0.93, "shortest_distance_across_A": 2.49, "contact_potential_eV": 0.97}, "standard_errors": {}, "definitions": {"work_of_separation_J_per_m2": "The energy to part the interface into two relaxed slabs, with the film still strained.", "shortest_distance_across_A": "The shortest distance between an atom of the substrate and one of the film.", "contact_potential_eV": "The film's work function less the substrate's, on the bare faces that join."}, "search": ["the learned potential PET-MAD, with D3's dispersion, relaxed 32 placings, and has a work of separation of 1.09 J/m² for this one", "YSb ends, before relaxing and in one cell of its face, in YSb, YSb at 3.1 Å", "WP₂ ends, before relaxing and in one cell of its face, in P, WP at 1.3 Å"], "other_endings": [], "bonding": "shortest distance across 2.49 Å (P–Sb, the film's atom first); contacts within 1.17 times their covalent radii and 0.7 Å of both atoms' shortest: P–Sb 1.0 per nm² at 2.49 Å, P–Y 7.3 per nm² at 2.71–3.38 Å, W–Y 1.0 per nm² at 3.46 Å", "structure": {"cell_A": [[4.379, 8.757, 0.0], [-8.757, 4.379, 0.0], [0.0, 0.0, 40.96]], "symbols": "Y Sb Y Sb Y Sb Y Sb Y Sb Y Sb Y Sb Y Sb Y Sb Y Sb Y Sb Y Sb Y Sb Y Sb Y Sb Y Sb Y Sb Y Sb Y Sb Y Sb P W P P W P P W P P W P P W P P W P P W P P W P P W P P W P P W P P W P P W P P W P P W P P W P P W P P W P P W P P W P P W P P W P P W P P W P P W P P W P P W P P W P P W P P W P P W P P W P P W P P W P P W P P W P", "substrate_atoms": 40, "positions_from_the_learned_potential_A": [[-2.19, 6.58, 7.0], [-4.38, 4.39, 6.76], [-4.38, 4.38, 9.91], [-2.19, 6.57, 9.99], [-2.19, 6.61, 13.07], [-4.37, 4.4, 12.96], [-4.27, 4.39, 16.0], [-2.13, 6.59, 16.13], [-2.19, 10.96, 7.0], [-4.38, 8.77, 6.76], [-4.38, 8.76, 9.91], [-2.19, 10.95, 9.99], [-2.21, 10.94, 13.04], [-4.39, 8.76, 13.12], [-4.11, 8.94, 16.44], [-2.1, 11.17, 16.05], [-6.57, 6.58, 7.0], [-0.0, 0.01, 6.76], [0.0, 0.01, 9.91], [-6.57, 6.57, 9.99], [-6.58, 6.55, 13.03], [-8.75, 4.39, 13.15], [4.31, 8.67, 16.66], [-6.44, 6.74, 16.18], [2.19, 6.58, 7.0], [-0.0, 4.39, 6.76], [0.0, 4.38, 9.91], [2.19, 6.57, 9.99], [2.2, 6.59, 13.01], [-0.0, 4.36, 12.95], [-0.07, 4.41, 15.98], [2.18, 6.42, 16.02], [-2.19, 2.2, 7.0], [-0.0, 8.77, 6.76], [0.0, 8.76, 9.91], [-2.19, 2.2, 9.99], [-2.18, 2.15, 13.07], [-0.0, 8.77, 13.03], [0.01, 8.74, 16.26], [-2.21, 2.13, 16.16], [-1.94, 1.28, 34.2], [0.43, 9.66, 32.79], [1.03, 7.22, 32.84], [2.15, 9.45, 31.08], [0.06, 1.62, 30.92], [1.42, 8.01, 29.68], [-0.4, 0.74, 28.59], [1.88, 8.91, 27.39], [2.51, 6.51, 27.13], [3.6, 8.7, 25.59], [-1.41, 2.34, 25.33], [2.88, 7.31, 24.13], [-1.87, 1.45, 23.04], [0.41, 9.65, 21.8], [1.04, 7.27, 21.66], [2.14, 9.44, 19.94], [0.05, 1.61, 19.93], [1.39, 7.88, 18.58], [0.25, 5.66, 34.2], [-1.76, 5.28, 32.79], [-1.15, 2.84, 32.84], [-0.04, 5.07, 31.08], [2.25, 6.0, 30.92], [-0.76, 3.63, 29.68], [1.79, 5.12, 28.59], [-0.31, 4.53, 27.39], [0.32, 2.13, 27.13], [1.41, 4.32, 25.59], [0.78, 6.72, 25.33], [0.7, 2.93, 24.13], [0.33, 5.81, 23.05], [-1.78, 5.28, 21.81], [-1.15, 2.89, 21.64], [-0.06, 5.05, 19.95], [2.23, 6.02, 19.95], [-0.79, 3.5, 18.55], [-7.77, 4.2, 34.2], [3.35, 8.2, 32.79], [-4.8, 10.14, 32.84], [-3.69, 12.37, 31.08], [-5.78, 4.54, 30.92], [-4.41, 10.93, 29.68], [-6.24, 3.66, 28.59], [-3.96, 11.83, 27.39], [-3.33, 9.43, 27.13], [-2.23, 11.62, 25.59], [-7.24, 5.26, 25.33], [-2.95, 10.23, 24.13], [-7.69, 4.35, 23.05], [3.34, 8.19, 21.81], [-4.78, 10.19, 21.65], [-3.69, 12.35, 19.94], [-5.77, 4.52, 19.93], [-4.55, 10.84, 18.58], [-5.58, 8.58, 34.2], [1.16, 3.82, 32.79], [-6.99, 5.76, 32.84], [-5.88, 7.99, 31.08], [-3.59, 8.92, 30.92], [-6.6, 6.55, 29.68], [-4.05, 8.04, 28.59], [-6.15, 7.45, 27.39], [-5.52, 5.05, 27.13], [-4.42, 7.24, 25.59], [-5.05, 9.64, 25.33], [-5.14, 5.85, 24.13], [-5.5, 8.74, 23.04], [1.16, 3.81, 21.81], [-6.97, 5.79, 21.64], [-5.87, 8.01, 19.9], [-3.61, 8.95, 19.89], [-6.71, 6.36, 18.64], [-4.86, 2.74, 34.2], [-2.49, 11.12, 32.79], [-1.88, 8.68, 32.84], [-0.77, 10.91, 31.08], [-2.86, 3.08, 30.92], [-1.49, 9.47, 29.68], [-3.32, 2.2, 28.59], [-1.04, 10.37, 27.39], [-0.41, 7.97, 27.13], [0.68, 10.16, 25.59], [-4.32, 3.8, 25.33], [-0.03, 8.77, 24.13], [-4.78, 2.9, 23.04], [-2.49, 11.1, 21.81], [-1.87, 8.71, 21.62], [-0.78, 10.87, 19.89], [-2.85, 3.08, 19.89], [-1.59, 9.28, 18.54], [-2.67, 7.12, 34.2], [-4.68, 6.74, 32.79], [-4.07, 4.3, 32.84], [-2.96, 6.53, 31.08], [-0.67, 7.46, 30.92], [-3.68, 5.09, 29.68], [-1.13, 6.58, 28.59], [-3.23, 5.99, 27.39], [-2.6, 3.59, 27.13], [-1.5, 5.78, 25.59], [-2.14, 8.18, 25.33], [-2.22, 4.39, 24.13], [-2.6, 7.28, 23.04], [-4.69, 6.74, 21.79], [-4.04, 4.33, 21.63], [-2.98, 6.55, 19.9], [-0.65, 7.45, 19.92], [-3.75, 4.96, 18.61]], "relaxed_positions_A": [[-2.19, 6.58, 7.0], [-4.38, 4.39, 6.76], [-4.38, 4.38, 9.91], [-2.19, 6.57, 9.99], [-2.19, 6.6, 13.08], [-4.37, 4.4, 12.96], [-4.27, 4.42, 15.97], [-2.1, 6.59, 16.22], [-2.19, 10.96, 7.0], [-4.38, 8.77, 6.76], [-4.38, 8.76, 9.91], [-2.19, 10.95, 9.99], [-2.2, 10.94, 13.06], [-4.37, 8.75, 13.1], [-4.19, 8.93, 16.37], [-2.07, 11.15, 16.09], [-6.57, 6.58, 7.0], [-0.0, 0.01, 6.76], [0.0, 0.01, 9.91], [-6.57, 6.57, 9.99], [-6.58, 6.55, 13.01], [-8.76, 4.39, 13.17], [4.39, 8.72, 16.56], [-6.44, 6.69, 16.12], [2.19, 6.58, 7.0], [-0.0, 4.39, 6.76], [0.0, 4.38, 9.91], [2.19, 6.57, 9.99], [2.21, 6.57, 13.06], [-0.0, 4.36, 12.96], [-0.05, 4.38, 15.96], [2.16, 6.41, 16.12], [-2.19, 2.2, 7.0], [-0.0, 8.77, 6.76], [0.0, 8.76, 9.91], [-2.19, 2.2, 9.99], [-2.18, 2.16, 13.11], [0.01, 8.75, 13.04], [0.01, 8.73, 16.21], [-2.26, 2.15, 16.31], [-1.94, 1.31, 34.13], [0.43, 9.69, 32.72], [1.03, 7.25, 32.77], [2.15, 9.48, 31.01], [0.05, 1.64, 30.85], [1.42, 8.03, 29.61], [-0.4, 0.77, 28.52], [1.88, 8.94, 27.31], [2.5, 6.54, 27.06], [3.6, 8.72, 25.52], [-1.41, 2.37, 25.26], [2.88, 7.33, 24.05], [-1.87, 1.47, 22.97], [0.41, 9.67, 21.73], [1.01, 7.27, 21.53], [2.13, 9.47, 19.88], [0.05, 1.6, 19.86], [1.37, 7.99, 18.52], [0.25, 5.69, 34.13], [-1.76, 5.31, 32.72], [-1.16, 2.87, 32.77], [-0.04, 5.1, 31.01], [2.24, 6.02, 30.85], [-0.77, 3.65, 29.61], [1.79, 5.14, 28.52], [-0.31, 4.56, 27.31], [0.32, 2.16, 27.06], [1.41, 4.35, 25.52], [0.78, 6.75, 25.26], [0.69, 2.95, 24.05], [0.32, 5.84, 22.98], [-1.8, 5.29, 21.74], [-1.17, 2.91, 21.55], [-0.06, 5.08, 19.92], [2.23, 6.04, 19.78], [-0.72, 3.58, 18.53], [-7.78, 4.23, 34.13], [3.35, 8.23, 32.72], [-4.81, 10.17, 32.77], [-3.69, 12.4, 31.01], [-5.78, 4.56, 30.85], [-4.42, 10.95, 29.61], [-6.24, 3.68, 28.52], [-3.96, 11.86, 27.31], [-3.33, 9.46, 27.06], [-2.24, 11.64, 25.52], [-7.25, 5.29, 25.26], [-2.96, 10.25, 24.05], [-7.71, 4.37, 22.99], [3.31, 8.19, 21.73], [-4.81, 10.18, 21.54], [-3.71, 12.35, 19.89], [-5.81, 4.54, 19.83], [-4.5, 10.9, 18.5], [-5.59, 8.61, 34.13], [1.16, 3.85, 32.72], [-6.99, 5.79, 32.77], [-5.88, 8.02, 31.01], [-3.59, 8.94, 30.85], [-6.6, 6.57, 29.61], [-4.05, 8.06, 28.52], [-6.15, 7.48, 27.31], [-5.52, 5.08, 27.06], [-4.43, 7.26, 25.52], [-5.06, 9.66, 25.26], [-5.14, 5.87, 24.05], [-5.52, 8.76, 22.97], [1.14, 3.83, 21.74], [-7.0, 5.81, 21.56], [-5.88, 8.0, 19.81], [-3.63, 8.96, 19.79], [-6.75, 6.39, 18.58], [-4.86, 2.77, 34.13], [-2.49, 11.15, 32.72], [-1.89, 8.71, 32.77], [-0.77, 10.94, 31.01], [-2.86, 3.1, 30.85], [-1.5, 9.49, 29.61], [-3.32, 2.22, 28.52], [-1.04, 10.4, 27.31], [-0.41, 8.0, 27.06], [0.68, 10.18, 25.52], [-4.33, 3.83, 25.26], [-0.04, 8.79, 24.05], [-4.78, 2.92, 22.98], [-2.51, 11.11, 21.76], [-1.89, 8.72, 21.54], [-0.79, 10.89, 19.88], [-2.85, 3.11, 19.73], [-1.6, 9.4, 18.5], [-2.67, 7.15, 34.13], [-4.68, 6.77, 32.72], [-4.08, 4.33, 32.77], [-2.96, 6.56, 31.01], [-0.68, 7.48, 30.85], [-3.69, 5.11, 29.61], [-1.13, 6.6, 28.52], [-3.23, 6.02, 27.31], [-2.6, 3.62, 27.06], [-1.51, 5.81, 25.52], [-2.14, 8.21, 25.26], [-2.23, 4.41, 24.05], [-2.6, 7.31, 22.97], [-4.71, 6.74, 21.71], [-4.06, 4.32, 21.52], [-3.0, 6.57, 19.86], [-0.7, 7.47, 19.78], [-3.77, 5.04, 18.56]], "largest_force_eV_per_A": 0.019}, "notes_on_the_results": {"warnings": ["YSb has few states at its Fermi level, which its faces, strain or doping can therefore move, and it's calculated without spin–orbit coupling."]}, "run_times": ["structure search with the learned potential PET-MAD and D3 (148 atoms): 222 s on 16 vCPUs (AMD EPYC).", "r²SCAN+rVV10 relaxation of a slab in our DFT code, 3 runs (40 to 148 atoms): 46 to 317 s each on 16 vCPUs (AMD EPYC).", "r²SCAN+rVV10 single point of a slab in our DFT code (148 atoms): 242 s on 60 vCPUs (AMD EPYC).", "r²SCAN+rVV10 single point of a slab in our DFT code, 2 runs (40 to 108 atoms): 94 to 151 s each on 16 vCPUs (Intel Xeon)."]}